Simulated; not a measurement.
{"formula": "Sr3BiN", "space_group": "Pm-3m", "property": "point defect", "of": {"defect": "Bi vacancy"}, "method": {"name": "DD-RSH-CAM supercell at one k-point, with the atoms held where r²SCAN+rVV10 left them after a search in PBEsol, and corrected for its size", "program": "VASP 6.6.1, with our DFT code for the band gap and the permittivities, our DFT code for the step to the valence-band top, and pydefect 0.10.1 for the correction", "known_error": "Seven anion vacancies' levels were 0.2 eV from measured ones on average. Any check of this hybrid's levels against measurement, here or in the notes, used r²SCAN's step from the supercell's highest filled level to the valence-band top. None was repeated with the hybrid's own step, which is used here. That step is calculated in our DFT code, and is taken to be the same in VASP."}, "notes": ["Charges from +3 to +1 were calculated, in a supercell of 50 atoms whose images lie 11.6 Å apart. There, at one mean-value k-point, away from Γ, VASP relaxed five defect structures with PBEsol, and then, with r²SCAN+rVV10, the best at each charge that the defect held. A relaxation stops, often at its first step in the second functional, once it is predicted to gain under 4 meV more in the first or 8 meV in the second, and that gain is counted. One that runs out of steps may have up to 50 meV left. The size correction (after Kumagai and Oba) uses a static permittivity of 28.", "A shallow level's depth isn't the hybrid's own, since the model takes its mass and permittivity from the study in r²SCAN.", "The remaining notes are on the crystal's structure and ground state.", "The ground state's two gaps alone don't show whether spin–orbit coupling has inverted the bands.", "Without spin–orbit coupling, the gap in r²SCAN+rVV10 of a compound of Pb, Bi or Po can be far wider than the real one, as it is in PbTe and Bi₂Te₃.", "With spin–orbit coupling a gap in r²SCAN+rVV10 is usually too narrow, unless the bands are inverted, so it needn't be nearer the real one than the gap without."], "caution": "Some of these results are doubtful; see the notes after them.", "structure": {"cell": {"a": 5.199}, "sites": [["Sr", "3c", 0, 0.5, 0.5], ["Bi", "1a", 0, 0, 0], ["N", "1b", 0.5, 0.5, 0.5]], "relaxed_in": "r²SCAN+rVV10", "starting_structure": "a calculated one from the Materials Project"}, "values": {"host_band_gap_eV": 0.96, "stable_charges": [2, 1, 0], "further_charges_may_be_stable": true, "transition_levels": [{"charges": "+2/+1", "above_valence_band_eV": 0.19, "below_conduction_band_eV": 0.77}, {"charges": "+1/0", "above_valence_band_eV": 0.96, "below_conduction_band_eV": 0.0, "kind": "shallow donor"}]}, "ground_state": {"method": "r²SCAN+rVV10", "program": "our DFT code", "energy_above_hull_meV_per_atom": 0, "magnetic_order": "none"}, "notes_on_the_results": {"notes": ["VASP then ran DD-RSH-CAM on three of the defect's structures and on the perfect cell, with the atoms held. Those are the states that were stable in r²SCAN or might become so, and the hybrid hasn't tested any other charge. The valence-band top is the perfect cell's highest level, moved by DD-RSH-CAM's own step from its k-point to the true top, and the gap of 1.0 eV is DD-RSH-CAM's by our DFT code. These values leave out spin–orbit coupling, which narrows the ground state's gap by 0.21 eV. The step from the perfect cell's highest filled level to the valence-band top is 0.42 eV, by two DD-RSH-CAM runs in our DFT code on r²SCAN+rVV10's structures: the perfect supercell at its one k-point, and the crystal's own cell on a k-mesh. Having only one k-point shifts that level, usually downwards through the exact exchange, and counting the step from it cancels that error. DD-RSH-CAM's share of exact exchange falls from 100% at short range to 11% at long range, which is the inverse of the crystal's electronic permittivity, and is half way between at 0.4 Å.", "As the Fermi level rises through the gap, the defect's charge goes from +2 to +1, then 0. (+2/+1) lies 0.19 eV above the valence-band top and 0.77 eV below the conduction-band bottom. (+1/0) is shallow: no supercell had that charge, and a hydrogen-like model with a calculated band mass of 0.32 free-electron masses binds it by under 0.01 eV. No negative state was found to be stable in the gap.", "Counting from the valence-band top, the study from r²SCAN+rVV10's energies, in HSE06's gap of 0.9 eV, has (+2/+1) at 0.18 eV; (+1/0) shallow, under 0.01 eV from the conduction-band bottom by a hydrogen-like model. That puts (+2/+1) 0.74 eV below HSE06's conduction-band bottom.", "At a charge of +2, with one unpaired electron, its 12 nearest Sr (at first 3.68 Å away) move about 0.1 Å outwards. At a charge of +1, its 12 nearest Sr (at first 3.68 Å away) move about 0.05 Å outwards.", "No run was made at a charge of 0, so a deeper state there isn't ruled out. No run was made at a negative charge, since the search stops where PBEsol shows no level of the defect's own for more electrons, so such a state isn't ruled out. That near the valence-band top, and at so high a charge, (+2/+1) may not lie in the gap at all, given the error of the correction for the cell's size.", "The remaining notes are on the crystal's structure and ground state.", "Learned potentials relaxed some other structures of this formula and put them higher, and DFT didn't calculate them, so one may still be lower."]}, "run_times": {"this_property": ["Our DFT code, r²SCAN DFPT permittivity and Born charges with their ground state (5 atoms, 256 k-points, 2,048-point k-mesh for the density and further k-points of its own for the field's response): 40 s on 4 vCPUs (AMD EPYC).", "Our DFT code, RPA@r²SCAN dielectric matrix at one q-point with its ground state (5 atoms, 4 k-points, 1,261 empty bands, 150 eV screening cutoff): 11 s on 16 vCPUs (AMD EPYC).", "Our DFT code, DD-RSH-CAM single point (5 atoms, 108 k-points): 19 s on 16 vCPUs (AMD EPYC).", "Our DFT code, r²SCAN single point, 2 runs (5 atoms): 5 s (54 k-points) and 6 s (256 k-points) on 4 vCPUs (AMD EPYC).", "Our DFT code, r²SCAN single point with band energies, 3 runs (5 atoms): from 5 s (256 k-points, bands at 2 k-points) to 10 s (256 k-points, bands at 44 k-points) on 4 vCPUs (AMD EPYC), summing to 21 s.", "Our DFT code, HSE06 single point (5 atoms, 108 k-points): 14 s on 16 vCPUs (AMD EPYC).", "Our DFT code, r²SCAN DFPT Γ-point phonons, permittivity and Born charges with their ground state (5 atoms, 256 k-points, 2,048-point k-mesh for the density and further k-points of its own for the field's response): 26 s on 16 vCPUs (AMD EPYC).", "pydefect, finite-size charge corrections, 11 runs: 2 to 3 s each on 4 vCPUs, summing to 24 s.", "Our DFT code, DD-RSH-CAM single point of the perfect supercell for the step to the valence-band top (50 atoms, 1 k-point): 52 s on 16 vCPUs (Intel Xeon).", "Our DFT code, DD-RSH-CAM single point with band edges for the step to the valence-band top (5 atoms, 125 k-points): 13 s on 16 vCPUs (Intel Xeon).", "Its runs, timed or not, include those on the perfect crystal, and the semilocal search for the defect's structures."]}}